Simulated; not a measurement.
{"step": "Ir(MeCp)(chd)* → Ir(chd)* + (MeCp)*", "covered_by": "O*, 12 in the cell, or 7.4 a nm²", "abbreviations": {"MeCp": "methylcyclopentadienyl, C6H7", "chd": "1,3-cyclohexadiene, C6H8"}, "face": "Ir(111)", "about": "Part of a network of reactions for the thermal atomic layer deposition of Ir on itself. The slab was cut from the crystal at rev-vdW-DF2's lattice (a = 3.859 Å), and is 11.1 Å thick, with its lowest 67% of atoms held. In rev-vdW-DF2's tests of this slab with Cl, CO and an adatom, a finer k-mesh than the energies' moved an energy of adsorption by up to 0.02 eV (1.0%), a wider cell (where the site was the same) by 0.05 eV (2.3%), and more held layers by 0.06 eV (2.9%), where the percentages are of those energies' mean size.", "method": "Plane-wave PAW DFT in our DFT code. rev-vdW-DF2 made the structures and vibrations, from starts that learned potentials proposed, and r²SCAN+rVV10, optB88-vdW and RPBE are single points on those structures. optB88-vdW is close kin to rev-vdW-DF2, so their agreement shows little. RPBE has no dispersion, so it binds large fragments too weakly, to the slab and to each other. A star marks what is adsorbed. Energies are electronic, with no zero-point energy unless they say so. PET-MAD ran with D3 dispersion. The slab is Ir150, with its lowest 100 atoms held, in a cell of 1.61 nm² by 32.5 Å, with a dipole correction. Its k-mesh is 2×2 shifted for structures and 3×3 shifted for energies, which are extrapolated from a Gaussian smearing of 0.2 eV. Each energy had a search for lower electronic states. rev-vdW-DF2's also tested for a magnet, and the other methods have spin only where it found one. In a bond or a structure the slab's atoms are marked (s) and the layer's (l), and z is from the slab's highest atom under the layer alone. Atoms count as bonded within 1.22 times the sum of their covalent radii plus 0.1 Å, and hollows of different stacking aren't told apart. Wavenumbers are with the slab held still, so by the reduced mass the stretch of a bond to one of its atoms is too low, by up to about half where that atom is much the lighter. The layer is held still too, so the stretch of a heavy atom's bond to one of its light atoms can be several times too low. The layer's copies are spectators, and whatever the equation names is added to them. Every structure has that same count, which stay whole on the slab but are arranged anew, and its energy is taken against the layer alone, as its own search arranged it, which needn't be the lowest way. What is added can squeeze the spectators into the rest of a small cell, which can cost more than on a wide face at this coverage. Only a metal atom that is added, bare or in a complex, may bond to spectators, and not if one of its ligands is their like. Any other bond to one counts as another species, and so as another step. Whether such a layer would form, or last at a process's temperature, isn't tested here. Each reactant and product is at its lowest found, in a cell of its own with the whole layer. But Ir(MeCp)(chd)* was sought by landing the free molecule, so a lower form may lie behind a barrier. A path may pass through such a form, and the values still count from the given one.", "the_layer_alone_in_rev-vdW-DF2": {"copies_by_their_bonds": {"O to 3 Ir": 12}}, "search": "The learned potential PET-MAD began 64 scans, tried tops in 64 further arrangements of the spectators, and refined the lowest. DFT tried 3 of its lowest paths, and a lower one may exist. Moves between sites, of the spectators too, are taken to be faster than the step.", "known_errors": ["Against 15 barriers of small molecules on Ru, Rh, Ir and NiAl, derived from measurements (three are those of functionals that match molecular beams, one of them RPBE), the mean absolute error was 0.41 eV (46% of the mean size) in rev-vdW-DF2, 0.50 (55%) in r²SCAN+rVV10, 0.35 (39%) in optB88-vdW and 0.16 (18%) in RPBE. On average rev-vdW-DF2 put the 7 from the gas 0.56 eV (77%) too low, the 5 splittings on the surface 0.29 eV (31%) too low and the 3 recombinations 0.28 eV (22%) too high. In rev-vdW-DF2, 29 differences between them of over 0.2 eV (0.87 on average) were 58% off, and 86% had the right sign. So rev-vdW-DF2 missed our pass mark (0.2 eV and 25%, with differences under 50% off and 85% right in sign). RPBE met it. Trends between faces are barely tested. No measured case had a halogen, a precursor or a large ligand, or was on Mo or a silicide.", "In all 26 whole reactions that were checked against tabulated enthalpies (of metal halides, carbonyls and RuO₄), all four methods put the way from the gaseous precursor to the film too far uphill, by a mean 1.6 to 1.9 eV a molecule (47% to 57% of the mean size). Their spread doesn't show this error, and how it's shared among the steps is unknown.", "That check is of clean faces. Among spectators only two values were checked, water's binding among O on Ru and CO's barrier to burning among O on Rh (with 0.44 of a layer, against the measured 0.5), and the mean absolute error was 0.18 eV (20% of the mean size) in rev-vdW-DF2, 0.33 (37%) in r²SCAN+rVV10, 0.18 (21%) in optB88-vdW and 0.27 (30%) in RPBE. These are too few for a pass.", "A lower arrangement may exist. A fragment that is no step's reactant has seldom had such a start.", "Of 161 random states and tops on covered faces, a search twice as long from another seed found one lower by over 0.1 eV for 29 (18%), by 1.12 eV at most, and only a higher one for 25. It found one for 1 of the 2 that had none.", "In 14 random cases with no spin in the narrower cells, VASP's r²SCAN+rVV10 gave the saddles' heights over their two ends within 0.008 eV of this program's on average (1.0% of their mean size), and 0.04 eV at worst."], "outcome": "On the lowest proposed path DFT couldn't converge this step's saddle, so the barrier is only an estimate, which may be too high or too low. The top is no stationary point: DFT relaxed it with its reacting coordinates held where PET-MAD's path was highest, and with springs on any other bond within the adsorbate that was about to part. ", "in_rev-vdW-DF2": {"apart": {"Ir(MeCp)(chd)*": "C to 1 Ir"}, "at_the_top": {"bonds_to_the_slab_Å": {"C11–Ir(s)": [2.13]}, "own_bonds_Å": {"C2–C6": 1.49, "C6–C7": 1.44, "Ir1–C9": 2.13, "C7–C9": 1.4, "C9–C11": 1.52, "C6–C13": 1.37, "C11–C13": 1.47, "Ir1–C15": 2.14, "Ir1–C17": 2.1, "C15–C17": 1.44, "Ir1–C19": 2.14, "C17–C19": 1.44, "C19–C21": 1.51, "C21–C24": 1.54, "Ir1–C27": 2.15, "C15–C27": 1.43, "C24–C27": 1.51}, "bader_charge_e": 0.63, "bader_charges_e": {"Ir1": 0.59, "C2": 0.04, "C6": 0.0, "C7": -0.04, "C9": -0.15, "C11": -0.16, "C13": -0.02, "C15": -0.08, "C17": -0.09, "C19": -0.06, "C21": 0.06, "C24": 0.05, "C27": -0.06}, "work_function_eV": {"the_layer_alone": 6.26, "with_it": 4.66}, "wavenumbers_cm-1": "40i 33 46 62 64 73 90 101 106 139 159 171 185 222 245 344 362 395 427 444 509 555 575 581 612 623 754 775 803 806 824 838 852 858 866 880 902 922 931 936 975 994 997 999 1010 1024 1046 1066 1105 1125 1130 1166 1199 1219 1233 1255 1298 1321 1340 1368 1373 1384 1398 1407 1431 1439 1440 1442 1541 2588 2914 2929 2932 2947 2966 2982 2984 3033 3035 3049 3079 3101 3104 3110", "to_the_nearest_spectators_Å": ["Ir1–O(l) 2.13", "H28–O(l) 2.48", "H14–O(l) 2.55"]}}, "notes": ["The clean face's top is no saddle.", "In RPBE the reactant lies above the free molecule at this structure, so barriers and rates from that state mean little there."], "doubts": ["The barrier to getting through the layer from the gas has no estimate here, and may be what limits this step.", "Some of these results are doubtful; see the notes after them."], "notes_on_the_results": {"doubts": ["In rev-vdW-DF2 2 of 4 starts of Ir(MeCp)(chd)* didn't stay as they were. The lowest of those became IrH(cyclo[CCHCH2CH2CHCH])(MeCp)*, 0.31 eV below the given state, which may be short-lived."]}, "run_times": ["a search for a fragment's layers with the learned potential PET-MAD (179 atoms): 2,130 s on 16 vCPUs (AMD EPYC).", "anneals by molecular dynamics, and relaxations with a learned potential, and not DFT (162 atoms): 146 s on one shared H100.", "relaxations with a learned potential, and not DFT (162 atoms): 1 s on one shared H100.", "rev-vdW-DF2 relaxation of a slab in our DFT code, 4 runs (162 atoms): 179 to 242 s each on 16 vCPUs (AMD EPYC).", "a run of our DFT code that needed more memory, 3 runs (162 to 190 atoms): 199 to 493 s each on 16 vCPUs (AMD EPYC).", "rev-vdW-DF2 single point on a slab in our DFT code, with a search for lower electronic states, 3 runs (162 to 190 atoms): 723 to 950 s each on 32 vCPUs (AMD EPYC, Intel Xeon).", "a search for a fragment's poses with the learned potential PET-MAD (178 atoms): 1,003 s on 16 vCPUs (AMD EPYC).", "a search for a step's saddles with the learned potential PET-MAD, 2 runs (178 to 190 atoms): 3,886 to 13,344 s each on 16 vCPUs (AMD EPYC).", "a search for a fragment's poses among spectators with the learned potential PET-MAD (190 atoms): 1,055 s on 16 vCPUs (Intel Xeon).", "rev-vdW-DF2 search for a saddle and its ends in our DFT code, with the learned potential PET-MAD choosing the steps (190 atoms): 25,629 s on 16 vCPUs (Intel Xeon).", "r²SCAN+rVV10 single point on a slab in our DFT code, with a search for lower electronic states, 2 runs (162 to 190 atoms): 968 to 2,900 s each on 16 vCPUs (AMD EPYC, Intel Xeon).", "optB88-vdW single point on a slab in our DFT code, with a search for lower electronic states, 2 runs (162 to 190 atoms): 267 to 347 s each on 16 vCPUs (AMD EPYC).", "RPBE single point on a slab in our DFT code, with a search for lower electronic states, 2 runs (162 to 190 atoms): 201 to 331 s each on 16 vCPUs (AMD EPYC, Intel Xeon).", "rev-vdW-DF2 single point on a slab in our DFT code, with a search for lower electronic states (162 atoms): 91 s on 16 vCPUs (AMD EPYC).", "rev-vdW-DF2 force constants of an adsorbate by finite differences in our DFT code, 5 runs (190 atoms): 2,508 to 6,134 s each on 16 vCPUs (AMD EPYC, Intel Xeon)."]}